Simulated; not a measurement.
{"formula": "Ag2Cd(CO3)2", "space_group": "R-3", "property": "spin–orbit splittings at the band edges", "method": {"name": "r²SCAN with spin–orbit coupling", "program": "dft", "known_error": "In our tests on 11 semiconductors with no atom heavier than tellurium, r²SCAN's split-off energies were typically 5% under the measured ones (in Carrier and Wei, arXiv:cond-mat/0403409), while its gaps are usually too narrow, and its spin splittings have had only one test against measurement (Sakano et al., arXiv:1205.3005)."}, "notes": ["The bands, and so the gap, were made self-consistent with spin–orbit coupling, with no atom moved.", "The crystal has an inversion, which with time reversal keeps every level twofold, so no band's spins are split.", "Coordinates of k are in the reciprocal axes of the conventional cell.", "The remaining notes are on the crystal's structure and ground state.", "r²SCAN puts Cu's and Ag's filled d levels too high, so such a compound's gap is typically 0.8 to 1.5 eV too narrow, and can close."], "structure": {"cell": {"a": 5.118, "c": 17.709}, "sites": [["Ag", "6c", 0, 0, 0.1933], ["Cd", "3a", 0, 0, 0], ["C", "6c", 0, 0, 0.4108], ["O", "18f", 0.0441, 0.2707, 0.5882]], "relaxed_in": "r²SCAN", "starting_structure": "a calculated one, made by putting other elements into a structure from the Materials Project or the Crystallography Open Database and relaxing it with the learned potential PET-OMat"}, "values": {"r²SCAN_gap_without_the_coupling_eV": 1.76, "r²SCAN_gap_with_the_coupling_eV": 1.75, "valence_top_at": "zone-boundary point k = (0, 0.5, 1)", "conduction_bottom_at": "Γ", "valence_spin_splitting_meV": 0, "valence_spin_splitting_coefficient_α_eV_Å": 0, "conduction_spin_splitting_meV": 0, "conduction_spin_splitting_coefficient_α_eV_Å": 0}, "ground_state": {"method": "r²SCAN", "program": "dft", "energy_above_hull_meV_per_atom": 37, "magnetic_order": "none"}, "notes_on_the_results": {"notes": ["Without the coupling, neither edge is a threefold level that lies clear of the other bands, so no split-off energy is given."]}, "run_times": {"this_property": ["r²SCAN+SOC single point with band energies (11 atoms, 81 k-points, with a search for the band edges over many further k-points): 6 s on 16 vCPUs (AMD EPYC)."]}}